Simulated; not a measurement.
{"formula": "Ni3Cu", "space_group": "P4/mmm", "property": "surface energy and work function", "of": {"face": "(1 0 0)", "terminations": ["NiCu, with 2 Ni at 1.24 Å beneath it as cut", "2 Ni, with NiCu at 1.24 Å beneath it as cut"]}, "method": {"name": "r²SCAN on a slab", "program": "dft", "known_error": "In our r²SCAN tests on four faces of Fe and Ni, work functions were 0.25 to 1.0 eV too low, and Fe's mean surface energy matched measurement; other magnets' are untested."}, "notes": ["The slab was started in the crystal's magnetic order, and no other was tried at the face.", "The surface stress is rough: in our test on one face of a metal, it went from 0.8 to 1.9 N/m with the mesh and the thickness.", "The moments are sizes, for each element's outermost atoms, however deep those lie. Each is within a sphere whose radius is about 0.4 of its atom's shortest bond, so a change in that bond at the face changes the value by that alone.", "The cut breaks 40.4 Ni–Ni (2.44 to 2.47 Å), 23.1 Ni–Cu (2.51 Å) and 5.8 Cu–Cu (2.47 Å) bonds per nm², for the two new faces together.", "The slab's two sides differ, so its energy and stress are their means, and any pair of numbers is in the order of the terminations.", "The slab is bare and stoichiometric. A learned potential (PET-OMat) chose its cut and starting positions, from which r²SCAN relaxed it, with its middle held. A reconstruction may have been missed, and no other thickness was tried.", "The remaining notes are on the crystal's structure and ground state.", "r²SCAN can give a metal moments that are too large, or that the real one lacks, and can choose the wrong order."], "caution": "The crystal's structure or ground state is in some doubt; see the notes after the results.", "structure": {"cell": {"a": 2.475, "c": 7.004}, "sites": [["Ni", "1a", 0, 0, 0], ["Ni", "2h", 0.5, 0.5, 0.2427], ["Cu", "1b", 0, 0, 0.5]], "relaxed_in": "r²SCAN", "starting_structure": "a calculated one from the Alexandria database", "slab": {"atoms": 40, "thickness_A": 12.4, "surface_cell": {"a": 2.47, "b": 14.01, "gamma": 90.0}}}, "values": {"mean_surface_energy_J_per_m2": 2.38, "work_function_eV": [4.54, 4.26], "mean_tensile_surface_stress_averaged_over_directions_N_per_m": 1.8, "outer_atoms_move_out_from_slab_middle_A": [{"Ni": -0.07, "Cu": -0.04}, {"Ni": -0.1}], "moment_within_spheres_of_topmost_atoms_μB": [{"Ni": 1.03}, {"Ni": 0.84}], "their_moment_within_spheres_in_the_crystal_μB": [{"Ni": 0.82}, {"Ni": 0.68}]}, "ground_state": {"method": "r²SCAN", "program": "dft", "energy_above_hull_meV_per_atom": 32, "magnetic_order": "antiferromagnetic", "kind_of_order_is_decided_in_this_method": false}, "notes_on_the_results": {"notes": ["Another cut of this face gives 2.37 J/m².", "Another cut of this face gives 2.39 J/m².", "The remaining notes are on the crystal's structure and ground state.", "Another structure of this formula, one from Alexandria in space group R-3m, lies 6 meV per atom below the crystal.", "The magnetic order is undecided, since the lowest states are too close to rank with confidence."]}, "run_times": {"this_property": ["The learned potential PET-OMat, first guess at the structure, which DFT may not use (8 atoms): 9 s on 4 vCPUs (AMD EPYC).", "The learned potential PET-OMat, screening and relaxations of candidate slabs, 3 runs (at most 96 atoms): from 21 s (1 face) to 73 s (14 faces) on 16 vCPUs, summing to 2.1 min.", "r²SCAN relaxation in a fixed cell, 5 runs (spin-polarised, cell with vacuum): from 19 s (8 atoms, 225 k-points, 4 steps) to 7.0 min (40 atoms, 45 k-points, 5 steps) on 16 vCPUs (AMD EPYC), summing to 14 min.", "r²SCAN single point, 7 runs (spin-polarised): from 23 s (8 atoms, 2,420 k-points) to 5.7 min (40 atoms, 88 k-points, cell with vacuum) on 16 vCPUs (AMD EPYC), summing to 21 min.", "r²SCAN single point (8 atoms, 484 k-points, spin-polarised, cell with vacuum): 43 s on 4 vCPUs (AMD EPYC).", "Together these used 10 vCPU-hours.", "These runs were for 5 cuts of its faces together."]}}